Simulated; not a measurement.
{"formula": "Pu(BH4)2", "space_group": "R-3m", "property": "electric field gradients and quadrupole couplings", "method": {"name": "r²SCAN", "program": "dft", "known_error": "In our tests on 74 crystals, none a known magnet or with a U, 83 quadrupole couplings lay typically 10% from the measured ones, but small ones can be far off, and in four salts with nearly degenerate d orbitals Fe's Mössbauer splittings were mostly 1.6 to 3 times too large."}, "notes": ["The gradients are for atoms at rest. Vzz is the tensor's principal value of largest size. A coupling is the size of eQVzz/h, for the isotope's tabulated quadrupole moment Q (Stone, IAEA, INDC(NDS)-0833, 2021). A site's number counts its element's sites in the structure's order.", "Spin–orbit coupling is left out, which can move the gradients at and beside Pu. In our tests it moved some heavy elements' by next to nothing, and Bi's in Bi₂Se₃ by over half.", "The gradients are those of the magnetic state, whose order, uneven filling of the orbitals or slight distortion can give a site a gradient or an asymmetry that the structure's symmetry forbids. Where it makes a site's atoms differ, the largest is given. An NQR line leaves out the hyperfine field of that order, which would split it.", "Our tests had no ²H.", "The remaining notes are on the crystal's structure and ground state.", "A partly filled 5f shell has several states in r²SCAN, and a calculation can end in one that is up to 0.1 eV per atom above the lowest, with another gap and another ranking of the magnetic orders. In our tests, r²SCAN's volumes for metals with moments on plutonium ran from 6% too small to 10% too large.", "The ground state's moments on plutonium are the spins alone, without the orbital moments that spin–orbit coupling brings. The real moments on plutonium, and their order, may be quite different, and in many such metals they vanish.", "DFT can miss strong correlation in the 5f bands of plutonium, so the real states at the Fermi level may be quite different.", "r²SCAN can give a metal moments that are too large, or that the real one lacks, and can choose the wrong order."], "caution": "The crystal's structure or ground state is in some doubt; see the notes after the results.", "structure": {"cell": {"a": 4.56, "c": 15.386}, "sites": [["Pu", "3a", 0, 0, 0], ["B", "6c", 0, 0, 0.2344], ["H", "6c", 0, 0, 0.1562], ["H", "18h", 0.1481, 0.8519, 0.2597]], "relaxed_in": "r²SCAN", "starting_structure": "a calculated one from the Alexandria database"}, "values": {"sites": {"Pu": {"Vzz_1e21_V_per_m2": null}, "B": {"Vzz_1e21_V_per_m2": -0.19, "asymmetry": 0.0, "Vzz_axis": "along c (towards a neighbouring H)", "isotope": "11B", "quadrupole_coupling_size_MHz": 0.191, "highest_NQR_line_MHz": 0.096}, "H1": {"Vzz_1e21_V_per_m2": 2.34, "asymmetry": 0.0, "isotope": "2H", "quadrupole_coupling_size_MHz": 0.161, "highest_NQR_line_MHz": 0.121}, "H2": {"Vzz_1e21_V_per_m2": 1.65, "asymmetry": 0.18, "isotope": "2H", "quadrupole_coupling_size_MHz": 0.114, "highest_NQR_line_MHz": 0.091}}}, "ground_state": {"method": "r²SCAN", "program": "dft", "energy_above_hull_meV_per_atom": 48, "magnetic_order": "ferromagnetic", "kind_of_order_is_decided_in_this_method": false}, "notes_on_the_results": {"notes": ["In 10²¹ V/m², Vzz comes out as +21.1 (asymmetry 0.00) at Pu. That isn't given as a value, since the f shell may be partly filled, and this calculation can't be relied on for which of its orbitals are filled.", "By Löwdin's projections, B's p orbital along the axis of Vzz holds 0.90 electrons, and the two across it 0.87 each on average. These counts move charge from anions to cations, so they compare only between sites with like neighbours, and to about 0.03 electron. In our tests an imbalance of under 0.2 electron followed the gradient poorly.", "At H1 and H2, a coarser mesh of k-points may change the gradient by up to a quarter, or by 0.04 × 10²¹ V/m² where it is small.", "The remaining notes are on the crystal's structure and ground state.", "The magnetic order is undecided, since the lowest states are too close to rank with confidence.", "The gap depends on the order: in r²SCAN and on the same k-points, another state, with opposed spins and no net moment, has a gap of 0.31 eV.", "The ground state's bands, in r²SCAN, touch or overlap only slightly, and that functional can close a real gap.", "Spin–orbit coupling takes the ground state's density of states at the Fermi level from 0.02 to 0.12 per eV per atom."]}, "run_times": {"this_property": ["r²SCAN single point with electric field gradients, 2 runs (11 atoms, spin-polarised): 11 s (1,960 k-points) and 17 s (11×11×11 k-mesh) on 16 vCPUs.", "r²SCAN single point (11 atoms, 1,350 k-points, spin-polarised): 11 s on 16 vCPUs (Intel Xeon).", "Together these used 10 vCPU-minutes."]}}